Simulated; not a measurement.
{"formula": "InGeSe", "space_group": "R-3m", "property": "orbital make-up of the electronic states", "method": {"name": "r²SCAN+rVV10, with Löwdin's projections of the states", "program": "our DFT code", "known_error": "In our tests on 61 crystals, our DFT code and VASP agreed within 0.05 eV on a centre and 1 point on a share nine times in ten, but another choice of orbitals often changes a share by 10 to 60% of itself, and typically moves a centre by 0.1 eV, or by 0.3 for an early metal's d and 0.7 for a metal's p."}, "notes": ["Our DFT code projects the states on free atoms' orbitals, made orthogonal by Löwdin's method, and our own script averages over energy, so counts and shares are approximate.", "A shell's centre is the mean energy of the middle 80% of its filled states, over all its element's atoms, and its marks are the means around their 10% and 90% points. Its count includes its share of the bonds, so a formally empty shell has one too.", "Energies are from the valence-band top, and states are counted down to −17 eV. A shell may have gaps between its marks, so its centre is a mean and needn't be a level. Weight in a distant band can pull a mark far out, and the centre too.", "The shares of the highest filled and the lowest empty state are means over any states that are degenerate with them. Those within 0.3 eV can differ, since a flatter band nearby can outweigh that state.", "The rest of the states lies in shells that aren't named, such as most elements' outer s, or in no orbital, as between the atoms.", "These states are calculated without spin–orbit coupling, which would split In 5p and Se 4p."], "caution": "The crystal's structure or ground state is in some doubt; see the notes after the results.", "structure": {"cell": {"a": 4.016, "c": 35.148}, "sites": [["In", "6c", 0, 0, 0.2529], ["Ge", "6c", 0, 0, 0.1784], ["Se", "6c", 0, 0, 0.378]], "relaxed_in": "r²SCAN+rVV10", "starting_structure": "a calculated one from the Alexandria database"}, "values": {"filled_shells": {"In 5s": {"electrons_per_atom": 1.1, "centre_eV": -6.11, "lower_mark_eV": -11.3, "upper_mark_eV": -2.8}, "In 5p": {"electrons_per_atom": 1.6, "centre_eV": null, "lower_mark_eV": null, "upper_mark_eV": -1.9}, "Ge 4s": {"electrons_per_atom": 1.3, "centre_eV": -8.99, "lower_mark_eV": -11.5, "upper_mark_eV": -4.9}, "Ge 4p": {"electrons_per_atom": 2.8, "centre_eV": -3.31, "lower_mark_eV": null, "upper_mark_eV": -1.2}, "Se 4p": {"electrons_per_atom": 4.5, "centre_eV": -3.15, "lower_mark_eV": -5.9, "upper_mark_eV": -1.6}}, "shares_within_0.3_eV_of_the_valence_band_top_percent": {"Se 4p": 51, "Ge 4p": 27, "In 5p": 11, "In 5s": 8, "the rest": 3}, "shares_within_0.3_eV_of_the_conduction_band_bottom_percent": {"Ge 4s": 28, "In 5s": 27, "Se 4p": 19, "Ge 4p": 9, "In 5p": 5, "the rest": 11}, "shares_of_the_highest_filled_state_percent": {"Se 4p": 54, "Ge 4p": 26, "In 5p": 12, "In 5s": 6, "the rest": 3}, "shares_of_the_lowest_empty_state_percent": {"Ge 4s": 35, "In 5s": 28, "Se 4p": 15, "Ge 4p": 5, "In 5p": 5, "the rest": 13}}, "ground_state": {"method": "r²SCAN+rVV10", "program": "our DFT code", "energy_above_hull_meV_per_atom": 6, "magnetic_order": "none"}, "notes_on_the_results": {"notes": ["Part of In 5p lies far down, among the s bands, which pull its lower mark down to −13.2 eV, and can pull its centre too, which comes out at −5.12 eV, so neither is given as a value.", "Part of Ge 4p lies far down, among the s bands, which pull its lower mark down to −8.4 eV, so that isn't given as a value.", "The remaining notes are on the crystal's structure and ground state.", "In r²SCAN+rVV10, a gap as narrow as this crystal's is often half the real one, or less."]}, "run_times": {"this_property": ["Our DFT code, r²SCAN+rVV10 single point with density of states (6 atoms, 9×9×9 k-mesh, 16×16×16 k-mesh for the density of states): 20 s on 16 vCPUs (Intel Xeon)."]}}